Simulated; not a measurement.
{"formula": "NaPF6·H2O", "space_group": "Pnna", "property": "a calculation that gave no result", "of": {"calculation": "Bader's analysis"}, "method": {"name": "Bader's analysis, for the crystal as relaxed in r²SCAN", "program": "dft"}, "notes": ["The remaining notes are on the crystal's structure and ground state.", "The gap of a halide in r²SCAN is typically 25 to 35% too narrow, by our tests."], "structure": {"cell": {"a": 10.398, "b": 7.873, "c": 6.044}, "sites": [["Na", "4d", 0.2289, 0.25, 0.25], ["H", "8e", 0.1764, 0.5105, 0.9276], ["P", "4a", 0, 0, 0], ["O", "4c", 0.25, 0, 0.4757], ["F", "8e", -0.0014, 0.5472, 0.7602], ["F", "8e", 0.0987, 0.6544, 0.4553], ["F", "8e", 0.1204, 0.1267, 0.9588]], "relaxed_in": "r²SCAN", "starting_structure": "a measured one from the Crystallography Open Database"}, "ground_state": {"method": "r²SCAN", "program": "dft", "energy_above_hull_meV_per_atom": 7, "magnetic_order": "none"}, "notes_on_the_results": {"notes": ["The DFT code has no result, since this run didn't finish."]}, "run_times": {"this_calculation": ["r²SCAN single point with Bader charges, stopped by an error, 3 runs (44 atoms, 72 k-points): 3.4 to 3.9 min each on 16 vCPUs (AMD EPYC), summing to 11 min."]}}